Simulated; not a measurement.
{"formula": "Na2BePH", "space_group": "P2_1/m", "property": "spin–orbit splittings at the band edges", "method": {"name": "r²SCAN with spin–orbit coupling", "program": "dft", "known_error": "In our tests on 11 semiconductors with no atom heavier than tellurium, r²SCAN's split-off energies were typically 5% under the measured ones (in Carrier and Wei, arXiv:cond-mat/0403409), while its gaps are usually too narrow, and its spin splittings have had only one test against measurement (Sakano et al., arXiv:1205.3005)."}, "notes": ["The bands, and so the gap, were made self-consistent with spin–orbit coupling, with no atom moved.", "The crystal has an inversion, which with time reversal keeps every level twofold, so no band's spins are split.", "Coordinates of k are in the reciprocal axes of the conventional cell.", "The remaining notes are on the crystal's structure and ground state.", "The gap in r²SCAN is typically 20 to 30% too narrow, by our tests."], "structure": {"cell": {"a": 5.847, "b": 3.672, "c": 8.123, "beta": 109.74}, "sites": [["Na", "2e", 0.1817, 0.25, 0.4077], ["Na", "2e", 0.2246, 0.25, 0.9515], ["Be", "2e", 0.5483, 0.25, 0.7575], ["P", "2e", 0.6374, 0.25, 0.2861], ["H", "2e", 0.8142, 0.25, 0.8342]], "relaxed_in": "r²SCAN", "starting_structure": "a calculated one from the Alexandria database"}, "values": {"r²SCAN_gap_without_the_coupling_eV": 2.14, "r²SCAN_gap_with_the_coupling_eV": 2.14, "valence_top_at": "near k = (0.42, 0.01, −0.67)", "conduction_bottom_at": "near k = (0, 0.49, 0.5)", "valence_spin_splitting_meV": 0, "valence_spin_splitting_coefficient_α_eV_Å": 0, "conduction_spin_splitting_meV": 0, "conduction_spin_splitting_coefficient_α_eV_Å": 0}, "ground_state": {"method": "r²SCAN", "program": "dft", "energy_above_hull_meV_per_atom": 32, "magnetic_order": "none"}, "notes_on_the_results": {"notes": ["Without the coupling, neither edge is a threefold level that lies clear of the other bands, so no split-off energy is given."]}, "run_times": {"this_property": ["r²SCAN+SOC single point with band energies (10 atoms, 60 k-points, with a search for the band edges over many further k-points): 10 s on 16 vCPUs (Intel Xeon)."]}}